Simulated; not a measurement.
{"formula": "Bi2NiPtO8", "space_group": "P2/m", "property": "band gap", "method": {"name": "HSE06, without phonons or spin–orbit coupling", "program": "dft", "known_error": "In our tests on 44 magnetic insulators of 3d metals, HSE06 missed the measured gap, mostly an edge of absorption, by 0.7 eV on average, and was usually too wide."}, "notes": ["Those differ slightly, which adds to the error of any difference between the runs, and can by itself fail a check.", "Whether the gap is direct is judged in the zone of the magnetic cell, which is twice as large as the crystal's primitive cell and folds its bands.", "Spin–orbit coupling, which is left out, may narrow or close this gap.", "In our tests on 266 insulators with bismuth, it took 0.45 eV off the gap in the median, and up to 1.7.", "HSE06 can hold up moments and open a false gap in a compound that is really a metal, as many with one d electron or a mixed valence are.", "HSE06 with spin–orbit coupling isn't set up here for magnets.", "The remaining notes are on the crystal's structure and ground state.", "The ground state's two gaps alone don't show whether spin–orbit coupling has inverted the bands.", "r²SCAN+U can choose the wrong magnetic order, or give one to a crystal that really has none."], "caution": "The crystal's structure or ground state is in some doubt; see the notes after the results.", "values": {"band_gap_eV": 0.88, "gap_type": "direct", "least_direct_gap_eV": 0.88, "band_gap_with_spin_orbit_eV": null, "sizes_of_the_largest_moments_within_atomic_spheres_μB": {"Ni": 1.68}}, "structure": {"cell": {"a": 4.683, "b": 6.623, "c": 4.691, "beta": 90.71}, "sites": [["Bi", "2i", 0, 0.2459, 0], ["Ni", "1g", 0.5, 0, 0.5], ["Pt", "1h", 0.5, 0.5, 0.5], ["O", "2m", 0.2038, 0, 0.8006], ["O", "2n", 0.2064, 0.5, 0.8018], ["O", "4o", 0.3133, 0.2561, 0.32]], "relaxed_in": "r²SCAN+U (U = 2.4 eV on Ni)", "starting_structure": "a calculated one from the Alexandria database"}, "ground_state": {"method": "r²SCAN+U", "program": "dft", "energy_above_hull_meV_per_atom": 63, "band_gap_eV": 0.0, "band_gap_with_spin_orbit_eV": 0.09, "magnetic_order": "antiferromagnetic"}, "notes_on_the_results": {"notes": ["The structure was relaxed as a metal's, since r²SCAN+U leaves it no gap.", "The remaining notes are on the crystal's structure and ground state.", "The crystal's structure is within 0.1 Å of space group Cmmm.", "The crystal comes out as a metal with its U, which suits insulators: a U favours moments, and an order of charges or orbitals that would open a gap can be missed."]}, "run_times": {"this_property": ["HSE06 single point (24 atoms, 64 k-points, spin-polarised): 75 s on 16 vCPUs (AMD EPYC).", "PBEsol+U single point, 2 runs (24 atoms, 12 k-points, spin-polarised): 13 to 14 s each on 4 vCPUs (AMD EPYC).", "PBEsol+U search for the lowest filling of the orbitals (24 atoms, 12 k-points, spin-polarised, light settings): 23 s on 4 vCPUs (AMD EPYC).", "HSE06 single point (24 atoms, 64 k-points, spin-polarised): 5.1 min on 32 vCPUs (AMD EPYC).", "HSE06 single point with band energies (24 atoms, 64 k-points, bands at 5 k-points, spin-polarised): 2.4 min on 16 vCPUs (AMD EPYC).", "Together these used 3.7 vCPU-hours."]}}